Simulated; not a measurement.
{"formula": "Sc5IrGa4", "space_group": "P4/mmm", "property": "Bader charges", "method": {"name": "r²SCAN, with Bader's analysis of the density", "program": "our DFT code", "known_error": "In our tests on over 100 crystals, our DFT code's and VASP's mean charges of an element differed by 0.01 e in the median, and by about 0.3 e at most, in perchlorates, where our DFT code's match a calculation with all the electrons."}, "notes": ["Sites are numbered by element in the order of the structure's list, and are given only where an element's atoms differ by 0.05 e or more.", "A Bader charge is not an oxidation state: in a salt it's usually smaller, and in an alloy it also counts how the atoms share the space.", "Our own script averages the atoms' charges, and gives any maximum of the density on a bond between two like atoms of a non-metal or metalloid to those atoms.", "Electrons between the atoms, as in an electride, count as an atom's unless the density has a maximum there.", "The values leave out spin–orbit coupling."], "values": {"mean_charges_e": {"Sc": 1.44, "Ir": -1.95, "Ga": -1.31}, "charges_of_unlike_sites_e": {"Sc1": 1.38, "Sc2": 1.37, "Sc3": 1.54, "Ga1": -1.37, "Ga2": -1.25}, "mean_basin_volumes_Å3": {"Sc": 11.6, "Ir": 26.1, "Ga": 24.5}}, "structure": {"cell": {"a": 3.31, "c": 16.63}, "sites": [["Sc", "1a", 0, 0, 0], ["Sc", "2g", 0, 0, 0.2051], ["Sc", "2g", 0, 0, 0.4075], ["Ir", "1d", 0.5, 0.5, 0.5], ["Ga", "2h", 0.5, 0.5, 0.1026], ["Ga", "2h", 0.5, 0.5, 0.3065]], "relaxed_in": "r²SCAN", "starting_structure": "a calculated one from the Alexandria database"}, "ground_state": {"method": "r²SCAN", "program": "our DFT code", "energy_above_hull_meV_per_atom": 34, "magnetic_order": "none"}, "run_times": {"this_property": ["Our DFT code, r²SCAN single point with Bader charges (10 atoms, 484 k-points): 21 s on 4 vCPUs (AMD EPYC)."]}}